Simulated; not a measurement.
{"formula": "ZrTiRh6", "space_group": "P6_3/mmc", "property": "orbital make-up of the electronic states", "method": {"name": "r²SCAN, with Löwdin's projections of the states", "program": "our DFT code", "known_error": "In our tests on 61 crystals, our DFT code and VASP agreed within 0.05 eV on a centre and 1 point on a share nine times in ten, but another choice of orbitals often changes a share by 10 to 60% of itself, and typically moves a centre by 0.1 eV, or by 0.3 for an early metal's d and 0.7 for a metal's p."}, "notes": ["Our DFT code projects the states on free atoms' orbitals, made orthogonal by Löwdin's method, and our own script averages over energy, so counts and shares are approximate.", "A shell's centre is the mean energy of the middle 80% of its filled states, over all its element's atoms, and its marks are the means around their 10% and 90% points. Its count includes its share of the bonds, so a formally empty shell has one too.", "Energies are from the Fermi level, and states are counted down to −12 eV, or −17 for Zr 4d and Ti 3d. A shell may have gaps between its marks, so its centre is a mean and needn't be a level. Weight in a distant band can pull a mark far out, and the centre too.", "Densities of states are of both spins, and are converged to about 5%, except beside narrow peaks and in dips. Those at the Fermi level are averaged over about 0.1 eV, so beside a steep edge they take in its tail.", "The rest of the states lies in shells that aren't named, such as most elements' outer s, or in no orbital, as between the atoms. Most metals' empty p shells aren't projected on, so their neighbours' counts and shares take in part of that weight."], "values": {"filled_shells": {"Zr 4d": {"electrons_per_atom": 3.0, "centre_eV": -3.08, "lower_mark_eV": -5.1, "upper_mark_eV": -0.5}, "Ti 3d": {"electrons_per_atom": 2.7, "centre_eV": -2.09, "lower_mark_eV": -4.6, "upper_mark_eV": -0.2}, "Rh 4d": {"electrons_per_atom": 8.2, "centre_eV": -2.77, "lower_mark_eV": -4.8, "upper_mark_eV": -0.8}}, "states_at_the_fermi_level_per_eV_per_atom": 0.98, "mean_states_per_eV_per_atom_in_ranges_from_the_fermi_level": {"−1.5 to 0 eV": 1.19, "−0.3 to 0 eV": 1.0, "0 to 0.3 eV": 0.85, "0 to 1.5 eV": 0.55}, "shares_at_the_fermi_level_percent": {"Rh 4d": 61, "Ti 3d": 15, "Zr 4d": 9, "the rest": 16}, "states_at_the_fermi_level_per_eV_per_atom_of_its_element": {"Zr 4d": 0.68, "Ti 3d": 1.16, "Rh 4d": 0.79}}, "structure": {"cell": {"a": 5.504, "c": 8.902}, "sites": [["Zr", "2c", "1/3", "2/3", 0.25], ["Ti", "2a", 0, 0, 0], ["Rh", "6g", 0.5, 0, 0], ["Rh", "6h", 0.8325, 0.665, 0.25]], "relaxed_in": "r²SCAN", "starting_structure": "a calculated one, made by putting other elements into a structure from the Materials Project or the Crystallography Open Database and relaxing it with the learned potential PET-OMat"}, "ground_state": {"method": "r²SCAN", "program": "our DFT code", "energy_above_hull_meV_per_atom": 48, "magnetic_order": "none"}, "notes_on_the_results": {"notes": ["Within 1.5 eV of the Fermi level the density of states, per eV and atom and averaged over about 0.1 eV, is highest (1.55) at the lower end of that range. Within 1.5 eV of the Fermi level it is lowest (0.061) at +1.20 eV."]}, "run_times": {"this_property": ["Our DFT code, r²SCAN single point with density of states (16 atoms, 256 k-points, 1,568-point k-mesh for the density of states): 69 s on 16 vCPUs (Intel Xeon)."]}}